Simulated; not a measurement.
{"formula": "U6Mn", "space_group": "I4/mcm", "property": "magnetic ground state among collinear orders", "method": {"name": "r²SCAN", "program": "dft", "known_error": "On compounds of Ce, Yb and the actinides in our tests, it told rightly whether a magnet has a net moment or is an antiferromagnet in 29 of 41, and gave moments to 30 of 43 that have no magnetic order."}, "notes": ["The moments are spins alone, and a site's is that within a sphere whose radius is about 0.4 of its atom's shortest bond.", "A label such as U1 counts that element's sites, in the structure's order.", "The values with spin–orbit coupling rest on a further run, with no atom moved and the spins started along c. All the others leave it out. A small change in an actinide's spin doesn't show that the coupling matters little.", "Moments that are too large can reverse the polarisation's sign, as they do in iron.", "A partly filled 5f shell has several states in r²SCAN, and a calculation can end in one that is up to 0.1 eV per atom above the lowest, with another gap and another ranking of the magnetic orders. In our tests, r²SCAN's volumes for metals with moments on uranium ran from 4% too small to 7% too large.", "The moments on uranium are the spins alone, without the orbital moment, which opposes the spin and is usually as large or larger. The real moments on uranium, and their order, may be quite different, and in many such metals they vanish.", "In our tests r²SCAN made most magnetic metals' net moments too large, a few by over half. A weak moment can be several times too large, and even a large one may not be real.", "DFT can miss strong correlation in the 5f bands of uranium, so the real states at the Fermi level may be quite different."], "caution": "Some of these results are doubtful; see the notes after them.", "values": {"magnetic_order": "ferrimagnetic", "kind_of_order_is_decided_in_this_method": false, "net_moment_μB_per_formula_unit": 1.93, "magnetisation_T": 0.16, "site_moments_μB": {"U1": -0.35, "U2": 0.85, "Mn": -1.67}, "spin_polarisation_at_fermi_level_percent": -3, "with_spin_orbit": {"sizes_of_spin_moments_μB": {"U": {"from": 0.23, "to": 0.68}, "Mn": 1.6}, "net_spin_moment_μB_per_formula_unit": 1.45}, "without_it_on_the_same_k_points": {"sizes_of_spin_moments_μB": {"U": {"from": 0.37, "to": 0.84}, "Mn": 1.68}, "net_spin_moment_μB_per_formula_unit": 1.81}, "list_of_orders": [{"order": "spins opposed in half of the U2–U2 pairs at 2.60 Å, none of the Mn–Mn pairs at 2.65 Å and half of the Mn–U2 pairs at 2.76 Å (0.5 to 0.7 μB on U)", "energy_meV_per_magnetic_atom": -1.8}, {"order": "parallel spins (0.3 μB on U and 1.1 μB on Mn)", "energy_meV_per_magnetic_atom": 0}, {"order": "spins opposed in all of the U2–U2 pairs at 2.60 Å, none of the Mn–Mn pairs at 2.65 Å and all of the Mn–U2 pairs at 2.76 Å (0.4 μB on U)", "energy_meV_per_magnetic_atom": 2.3}]}, "structure": {"cell": {"a": 10.138, "c": 5.335}, "sites": [["U", "8h", 0.091, 0.591, 0], ["U", "16k", 0.0983, 0.2201, 0], ["Mn", "4a", 0, 0, 0.25]], "relaxed_in": "r²SCAN", "starting_structure": "a calculated one from the Materials Project"}, "ground_state": {"method": "r²SCAN", "program": "dft", "energy_above_hull_meV_per_atom": 126}, "notes_on_the_results": {"notes": ["By their coarse meshes of k-points, the list's energies can be several meV off.", "The polarisation is averaged over about 0.1 eV, and is negative since it favours the minority spin.", "The magnetic order is undecided, since the lowest states are too close to rank with confidence. One of them has opposed spins and no net moment, and the values are for another. Spins are parallel out to 2.67 Å, and opposed in all of the Mn–U2 pairs at 2.78 Å and in none of the U2–U2 pairs at 3.19 Å. That leaves out the U atoms with smaller moments.", "This is the lowest state found from 14 collinear starts. The list's distances and energies, per magnetic atom, are from rougher runs with fewer k-points, on the structure relaxed from parallel spins. The order that ends lowest has none of U2–U2 at 2.60 Å, none of Mn–Mn at 2.65 Å and all of Mn–U2 at 2.76 Å opposed. With the two compared states relaxed and with the full k-points, this state lies 12.2 meV per magnetic atom below parallel spins. The list leaves out further states, from +4.5 up. The atoms that count as magnetic here are 2/3 of the U and all of the Mn."]}}